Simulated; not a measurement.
{"formula": "Sc2(SO3)3", "space_group": "P6_3/m", "property": "band gap under pressure", "method": {"name": "r²SCAN, from cells of slightly less and more volume with the shape and atoms relaxed, at 0 K", "program": "dft", "known_error": "In our tests of r²SCAN on nine mostly stiff crystals without moments, the gap's dE/d ln V was on average 1.0 eV from the measured one and its dE/dP 7 meV per GPa, though a soft crystal's error per GPa can be many times that."}, "notes": ["The remaining notes are on the crystal's structure and ground state.", "The gap in r²SCAN is typically 20 to 30% too narrow, by our tests."], "caution": "Some of these results are doubtful; see the notes after them.", "values": {"gap_slope_with_pressure_meV_per_GPa": 63.6, "gap_slope_with_log_volume_eV": -0.91, "least_direct_gap_slope_with_log_volume_eV": -1.28, "hydrostatic_bulk_modulus_GPa": 14.3}, "structure": {"cell": {"a": 8.07, "c": 7.599}, "sites": [["Sc", "4f", "1/3", "2/3", 0.0425], ["S", "6h", 0.3162, 0.0345, 0.25], ["O", "6h", 0.1306, 0.4973, 0.25], ["O", "12i", 0.1516, 0.7259, 0.5903]], "relaxed_in": "r²SCAN", "starting_structure": "a guess, made by putting other elements into another crystal's structure, and relaxing or resizing it with learned potentials"}, "ground_state": {"method": "r²SCAN", "program": "dft", "energy_above_hull_meV_per_atom": 107, "band_gap_eV": 3.84, "magnetic_order": "none"}, "notes_on_the_results": {"notes": ["With 2% less and more volume (steps of 0.02 in ln V), and the shape and atoms relaxed, the pressure changes by +0.30 and −0.28 GPa, which is a bulk modulus of 14.3 GPa. Each 1% of volume changes a by 0.47% and c by 0.06%.", "The r²SCAN gap changes by +17 meV when squeezed and by −19 meV when stretched, so dE/d ln V is −0.91 eV and dE/dP is 63.6 meV per GPa.", "The least direct gap changes by +23 meV when squeezed and by −28 meV when stretched, so its dE/d ln V is −1.28 eV and its dE/dP is 89.7 meV per GPa.", "A slope of under 1 eV in the volume is within the method's error, so even its sign is unsure."]}, "run_times": {"this_property": ["r²SCAN relaxation in a fixed cell, 5 runs (28 atoms, 5×5×5 k-mesh): from 7 s (1 step) to 21 s (7 steps) on 16 vCPUs (AMD EPYC), summing to 70 s.", "r²SCAN single point with band energies, 3 runs (28 atoms, 3×3×3 k-mesh, bands at 23 k-points): 9 to 10 s each on 16 vCPUs (AMD EPYC), summing to 29 s.", "Together these used 26 vCPU-minutes."]}}